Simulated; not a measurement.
{"property": "formation energy and charge levels of a defect in a 2D semiconductor or insulator", "host": "monolayer PtS₂ (1T)", "formula": "PtS2", "defect": "Sb on a site of S", "symbol": "Sb_S", "series": ["Atoms on a site of S, in monolayer PtS₂, with what is put in changing", "Monolayers with Sb on the site of an anion, with the host changing"], "method": "Plane-wave PAW DFT in our DFT code, on a free-standing monolayer that repeats only in its plane, with no symmetry and no vibrations. r²SCAN+rVV10 made 68 rough relaxations in a cell of 36 sites at one k-point, from different sites, remade bonds, random moves and net spins, and from the lowest neutral shapes among 120 relaxations in the learned potential PET-MAD and in another. r²SCAN+rVV10 relaxed the lowest few at each charge in the main cell of 75 sites at Γ, and HSE06, which has no dispersion here, relaxed the lowest few of those, and each charge's shape at the next. r²SCAN+rVV10 also tried HSE06's lowest. rev-vdW-DF2 relaxed only r²SCAN+rVV10's lowest, or failing that HSE06's. Each of these three functionals has its own lattice, which is held. Forces were brought under 0.025 eV/Å. The charges from −2 to +2 were tried. The screened hybrid is a single point on HSE06's structure. It is r²SCAN with a share of exact exchange that follows the sheet's calculated screening, from 7% at short range to 100% at long range. Spin–orbit coupling is only in the values that name it, which are single points with any moment along the normal. Each listed charge's lowest state in the main cell was tested by our DFT code's search for lower electronic states. A charged cell is corrected to a lone defect by our own form of the dielectric-slab correction (after Komsa and others, Phys. Rev. X 4, 031044), with r²SCAN+rVV10's static polarisabilities and the far atoms' potentials.", "lab_check_and_known_error": "This kind missed its lab check for levels, sites and ionisation energies, and passed it for the type of doping. The levels were measured by tunnelling in Mo and W dichalcogenides on substrates, while these sheets are free, and are themselves uncertain by 0.1 to 0.35 eV. With spin–orbit shifts added, HSE06's one-electron levels missed 21 measured depths by 0.30 eV on average (14% of the gap, against a mark of 10%), mostly by being shallower, and ordered 87% of clearly different pairs rightly. Its charge transition levels missed 12 by 0.29 eV (15%), the screened hybrid's by 0.27 (14%), and both ordered only 55% rightly. HSE06 had the measured type of doping in 24 of 26 cases, and the site, shape or spin in 10 of 14, some of them measured on thicker crystals, and two hosts' ionisation energies missed by 3% on average. Before doubtful measurements were set aside those were 25 of 29, 10 of 15 and, for three hosts, 6%. No formation energy was checked against a measurement. In r²SCAN+rVV10, and mostly in Mo and W dichalcogenides, a cell about twice as large moved formation energies and levels by 0.02 eV on average (under 1% of the mean energy or gap), though a shallow carrier's can move by 0.2. In that functional VASP repeated 49 formation energies to 0.02 eV on average (0.7% of their mean size), and 99 levels to under 0.01 eV (0.3% of the gap). In 59 cases from across this kind, a search with three times the starts found an HSE06 state that was over 0.1 eV lower (4% of a typical gap) at 10 of 195 charges, by up to 0.85 eV, though at none in a Mo or W dichalcogenide.", "definitions": "A defect counts as named while its guests stay near their sites and no other atom leaves its own by most of a bond. Other defects of the same atoms, such as swaps, weren't searched in full. Charge transition levels are thermodynamic, between the lowest shapes and spins found at each charge, and include the weakly screened energy of charging a sheet in vacuum. Of the band gaps, only the screened hybrid's and G₀W₀'s have that energy too, so a level just beyond another method's edge (a negative depth) can be inside a free sheet's gap. The screened hybrid's depths can be a few tenths of an eV too large, as its gap is mostly wider than G₀W₀'s and lacks spin–orbit coupling. A substrate or a dielectric would narrow the gap, and make donors and acceptors shallower. A carrier spreads over the cell if its mean weight on the outer half of the atoms is over 60% of that on all. A charge that is only such a carrier isn't counted, and a method that doesn't hold a charge has no value for its levels. A defect that is positive at mid-gap acts as a donor, and one that is negative as an acceptor, while a neutral one may still be a deep trap. There two charges are given where a level lies within 0.1 eV, and a neutral defect's spread carrier counts as given up. The screening length is 2π times the in-plane polarisability. One-electron levels are Kohn–Sham eigenvalues above that method's valence band, aligned by the far atoms with no charge correction. They're among the ten bands on either side of the last filled one, less those that spread over the cell. Without spin or spin–orbit coupling each holds two electrons. HSE06's solid reservoirs have r²SCAN+rVV10's cells, which are scaled to its own minimum unless they hold layers, chains or molecules. In a limit that is rich in one of the host's elements, the monolayer sets the other's, and no further compound is considered. A method in which the monolayer is unstable against its elements has no such limits. Heights count from the bent sheet, and nearest atoms are in Å from the defect's middle, with z along the normal. Moments are Hirshfeld's. A small v is a vacancy.", "notes": ["HSE06 suits metals poorly, so its formation energies that rest on metallic Pt are less sure, though the levels don't rest on that. In HSE06, r²SCAN+rVV10 and rev-vdW-DF2 that metal has a cohesion of about 4.9, 6.1 and 5.9 eV an atom.", "Sb_S(+1) has another spin within 0.05 eV in HSE06, so its spin is undecided.", "Sb_S(+1) ended with other moments in r²SCAN+rVV10 with spin–orbit coupling than it started with.", "In HSE06 the level to the charge +2 lies well inside the valence band, and isn't listed.", "At the charge -2, r²SCAN+rVV10 didn't hold a further electron at the defect."], "host_values": {"lattice_constants_Å": {"HSE06": [3.525], "r²SCAN+rVV10": [3.524], "rev-vdW-DF2": [3.551]}, "bonds_in_HSE06_Å": {"Pt–S": [2.38]}, "band_gap_eV": {"HSE06": 2.69, "screened hybrid": 3.16, "r²SCAN+rVV10": 2.06, "rev-vdW-DF2": 1.76, "r²SCAN+rVV10 with spin–orbit coupling": 2.02, "G₀W₀ from r²SCAN, on HSE06's structure": 3.03}, "valence_band_from_the_vacuum_eV": {"HSE06": -7.02, "screened hybrid": -7.26, "r²SCAN+rVV10": -6.68, "rev-vdW-DF2": -6.56, "r²SCAN+rVV10 with spin–orbit coupling": -6.6}, "static_screening_length_in_r²SCAN+rVV10_Å": 37.1, "carriers_trapped_by_the_perfect_sheet": {"about": "In the same cells and methods, the sheet with no defect was searched for a pair of holes or of electrons that traps itself, from joined atoms and broken bonds, and in HSE06 for a single carrier, from a few distortions. A positive depth means that they are lower trapped than in the band, and a negative one that the state is metastable. No barrier to trapping was calculated, and none of this was checked against a measurement.", "states": [{"carriers": "an electron", "structure_in_HSE06": "No bond is made or broken. The largest moment is 0.37 μB, on Pt.", "transition": "(0/-1)", "below_the_conduction_band_eV": {"HSE06": -0.29, "screened hybrid": 0.0}}, {"carriers": "a hole", "structure_in_HSE06": "No bond is made or broken. The largest moment is 0.27 μB, on S.", "transition": "(+1/0)", "above_the_valence_band_eV": {"HSE06": -0.38}}]}, "formation_energy_eV_per_formula_unit": {"HSE06": -1.43, "r²SCAN+rVV10": -1.1, "rev-vdW-DF2": -0.99}}, "formation_energy_when_neutral_eV": {"from solid Sb (R-3m) and α-S": {"HSE06": 1.41, "r²SCAN+rVV10": 1.36, "rev-vdW-DF2": 1.24}, "on the two limits": "They are lower bounds, since a guest's own compounds with the host's elements may form first, which can raise them by several eV.", "Pt-rich, with Sb from solid Sb (R-3m)": {"HSE06": 0.69, "r²SCAN+rVV10": 0.81, "rev-vdW-DF2": 0.74}, "S-rich, with Sb from solid Sb (R-3m)": {"HSE06": 1.41, "r²SCAN+rVV10": 1.36, "rev-vdW-DF2": 1.24}}, "charge_with_the_Fermi_level_at_mid_gap": {"HSE06": "-1", "screened hybrid": "0 or -1", "r²SCAN+rVV10": "0 or -1", "rev-vdW-DF2": "0 or -1"}, "charges_stable_within_the_gap": {"HSE06": [1, 0, -1], "screened hybrid": [1, 0, -1]}, "charge_transition_levels": [{"transition": "(+1/0)", "from_the_vacuum_eV": {"HSE06": -6.67, "screened hybrid": -6.64, "r²SCAN+rVV10": -6.56, "rev-vdW-DF2": -6.53, "r²SCAN+rVV10 with spin–orbit coupling": -6.55}, "above_the_valence_band_eV": {"HSE06": 0.34, "screened hybrid": 0.63, "r²SCAN+rVV10": 0.12, "rev-vdW-DF2": 0.03, "r²SCAN+rVV10 with spin–orbit coupling": 0.04}, "below_the_conduction_band_eV": {"HSE06": 2.35, "screened hybrid": 2.53, "r²SCAN+rVV10": 1.94, "rev-vdW-DF2": 1.73, "r²SCAN+rVV10 with spin–orbit coupling": 1.97}}, {"transition": "(0/-1)", "from_the_vacuum_eV": {"HSE06": -5.8, "screened hybrid": -5.75, "r²SCAN+rVV10": -5.64, "rev-vdW-DF2": -5.62, "r²SCAN+rVV10 with spin–orbit coupling": -5.57}, "above_the_valence_band_eV": {"HSE06": 1.21, "screened hybrid": 1.51, "r²SCAN+rVV10": 1.04, "rev-vdW-DF2": 0.94, "r²SCAN+rVV10 with spin–orbit coupling": 1.03}, "below_the_conduction_band_eV": {"HSE06": 1.47, "screened hybrid": 1.65, "r²SCAN+rVV10": 1.03, "rev-vdW-DF2": 0.82, "r²SCAN+rVV10 with spin–orbit coupling": 0.99}}], "agreement_of_the_methods": "HSE06, r²SCAN+rVV10 and rev-vdW-DF2 agree on the sign of the formation energy from the elements, and span 0.17 eV, or 12% of the largest. HSE06, screened hybrid, r²SCAN+rVV10 and rev-vdW-DF2 agree on its charge at mid-gap, though a level lies close to there. From the vacuum, the 4 functionals' (+1/0) levels span 0.14 eV, or 5% of HSE06's gap. From the vacuum, the 4 functionals' (0/-1) levels span 0.18 eV, or 7% of HSE06's gap.", "states": [{"charge": 1, "method": "HSE06", "net_spin_μB": 2, "structure": "One Sb lies 0.54 Å outwards from a site of S, with 3 Pt at 2.68 Å.", "largest_moments_μB": ["Sb 0.37", "S 0.24", "S 0.24", "S 0.24", "Pt 0.11", "Pt 0.11", "Pt 0.11"], "Bader_charges_e": ["Sb +0.84"], "one_electron_levels_in_the_gap_eV": {"HSE06": ["0.16 (×2): up, filled, 62% on S, 25% on Pt, 13% on Sb", "2.50 (×2): up, empty, 46% on S, 36% on Pt, 19% on Sb", "0.09: down, filled, 64% on S, 20% on Sb, 16% on Pt", "1.00 (×2): down, empty, 54% on S, 27% on Pt, 19% on Sb"], "r²SCAN+rVV10 with spin–orbit coupling": ["0.16: filled", "0.21: filled", "0.46 (×2): empty", "1.90 (×2): empty"]}, "charge_correction_eV": 0.83, "nearest_atoms": ["Sb 0.00 0.00 1.78", "Pt 0.00 -2.02 0.02", "Pt -1.75 1.01 0.02", "Pt 1.75 1.01 0.02", "S 1.75 -1.01 -1.21", "S 0.00 2.02 -1.21", "S -1.75 -1.01 -1.21", "S -1.76 3.05 1.24", "S 1.77 -3.05 1.24", "S 3.52 -0.01 1.24", "S 1.76 3.05 1.24", "S -1.77 -3.05 1.24", "S -3.52 -0.01 1.24"], "next_states_found": [{"higher_by_eV": {"HSE06": 0.04}, "net_spin_μB": 0, "structure": "One Sb lies 0.55 Å outwards and 0.14 Å sideways from a site of S, with 3 Pt at 2.59 and 2.74 (×2) Å."}, {"higher_by_eV": {"HSE06": 0.09}, "net_spin_μB": 0, "structure": "One Sb lies 0.53 Å outwards from a site of S, with 3 Pt at 2.67 (×2) and 2.69 Å. Its moments are opposed (a broken-symmetry state), so this isn't a true gap between multiplets."}]}, {"charge": 0, "method": "HSE06", "net_spin_μB": 1, "structure": "One Sb lies 0.46 Å outwards and 0.06 Å sideways from a site of S, with 3 Pt at 2.60 and 2.67 (×2) Å.", "largest_moments_μB": ["S 0.19", "S 0.19", "Sb 0.15", "Pt 0.09", "Pt 0.08"], "Bader_charges_e": ["Sb +0.78"], "one_electron_levels_in_the_gap_eV": {"HSE06": ["0.03: up, filled, 64% on S, 19% on Pt, 17% on Sb", "0.36: up, filled, 60% on S, 26% on Pt, 13% on Sb", "0.44: up, filled, 62% on S, 22% on Pt, 16% on Sb", "0.27: down, filled, 59% on S, 24% on Sb, 17% on Pt", "0.51: down, filled, 62% on S, 23% on Pt, 15% on Sb", "1.10: down, empty, 54% on S, 28% on Pt, 17% on Sb"], "r²SCAN+rVV10 with spin–orbit coupling": ["0.29: filled", "0.37: filled", "0.43: filled", "0.69: empty"]}, "nearest_atoms": ["Sb 0.00 0.00 1.72", "Pt 1.74 1.12 0.04", "Pt -1.75 1.12 0.04", "Pt 0.00 -2.03 0.11", "S 1.70 -0.94 -1.11", "S -1.71 -0.94 -1.11", "S 0.00 2.11 -1.20", "S -3.51 0.08 1.26", "S 3.51 0.08 1.27", "S -1.76 3.16 1.23", "S 1.78 -3.06 1.27", "S 1.76 3.17 1.23", "S -1.78 -3.06 1.27"]}, {"charge": -1, "method": "HSE06", "net_spin_μB": 0, "structure": "One Sb lies 0.37 Å outwards from a site of S, with 3 Pt at 2.62 Å.", "Bader_charges_e": ["Sb +0.76"], "one_electron_levels_in_the_gap_eV": {"HSE06": ["0.03 (×2): filled, 73% on S, 27% on Pt", "0.46: filled, 55% on S, 26% on Sb, 19% on Pt", "0.59 (×2): filled, 62% on S, 24% on Pt, 14% on Sb"], "r²SCAN+rVV10 with spin–orbit coupling": ["0.12 (×2): filled", "0.25 (×2): filled", "0.53 (×2): filled", "0.64 (×2): filled"]}, "charge_correction_eV": 0.78, "nearest_atoms": ["Sb 0.00 0.00 1.65", "Pt 0.00 -2.09 0.08", "Pt -1.81 1.04 0.08", "Pt 1.81 1.05 0.08", "S 1.72 -1.00 -1.09", "S 0.00 1.99 -1.09", "S -1.73 -1.00 -1.09", "S 1.78 -3.11 1.26", "S 3.58 0.01 1.25", "S 1.80 3.09 1.25", "S -1.80 3.09 1.25", "S -1.78 -3.11 1.26", "S -3.58 0.01 1.26"]}], "lowest_neutral_shapes_of_the_search": [{"method": "r²SCAN+rVV10, roughly, in the small cell", "above_the_lowest_eV": 0.0, "net_spin_μB": 1, "structure": "One Sb lies 0.44 Å outwards from a site of S, with 3 Pt at 2.61 and 2.67 (×2) Å."}, {"method": "r²SCAN+rVV10, roughly, in the small cell", "above_the_lowest_eV": 1.54, "net_spin_μB": 1, "structure": "One Pt lies 1.30 Å along the normal and 0.27 Å sideways from a site of Pt, with 3 S at 2.25 (×2) and 2.35 Å and 1 Sb at 2.56 Å. From it, that site's other neighbours are 2 S at 3.58 Å. One Sb lies 1.31 Å sideways from a site of S, with 3 Pt at 2.56 and 3.13 (×2) Å and 2 S at 2.62 Å. Those two sites are 2.39 Å apart."}, {"method": "r²SCAN+rVV10, roughly, in the small cell", "above_the_lowest_eV": 1.93, "net_spin_μB": 1, "structure": "One Sb lies 0.62 Å outwards and 1.17 Å sideways from a site of S, with 2 Pt at 2.55 and 2.81 Å and 1 S at 2.63 Å. From it, that site's other neighbours are 1 Pt at 3.65 Å. Of the host's atoms, these have drawn together: Pt–Pt from 3.52 to 3.06 Å. Of the host's atoms, these have drawn apart: Pt–S from 2.39 to 3.45 Å. The sheet bends by 0.2 Å across the cell."}], "run_times": ["r²SCAN+rVV10 single point in our DFT code (36 atoms): 13 s on 4 vCPUs (AMD EPYC).", "r²SCAN+rVV10 rough relaxations of the search, up to eight in turn, in our DFT code, 16 runs (36 atoms): 45 to 843 s each on 4 vCPUs (AMD EPYC 9755).", "relaxations with a learned potential, and not DFT (36 atoms): 2 s on one shared H100.", "relaxations with the learned potential PET-MAD, and not DFT (36 atoms): 49 s on 16 vCPUs (Intel Xeon).", "r²SCAN+rVV10 single point in our DFT code, 6 runs (75 atoms): 23 to 113 s each on 16 vCPUs (AMD EPYC, AMD EPYC 9755, Intel Xeon 6975P-C).", "r²SCAN+rVV10 relaxation in our DFT code, 7 runs (75 atoms): 58 to 425 s each on 16 vCPUs (AMD EPYC 9755, Intel Xeon 6975P-C).", "HSE06 single point in our DFT code (75 atoms): 12 s on one H200.", "HSE06 relaxation in our DFT code, 8 runs (75 atoms): 11 to 32 s each on one H100.", "HSE06 search for a lower electronic state in our DFT code, 5 runs (75 atoms): 21 to 32 s each on one H100.", "r²SCAN+rVV10 search for a lower electronic state in our DFT code, 5 runs (75 atoms): 187 to 749 s each on 16 vCPUs (AMD EPYC 9755, Intel Xeon 6975P-C).", "screened hybrid single point in our DFT code (75 atoms): 20 s on one H200.", "screened hybrid single point with a search for a lower electronic state in our DFT code, 4 runs (75 atoms): 29 to 62 s each on one H100.", "rev-vdW-DF2 single point in our DFT code (75 atoms): 12 s on 16 vCPUs (AMD EPYC).", "rev-vdW-DF2 relaxation with a search for a lower electronic state in our DFT code, 4 runs (75 atoms): 60 to 131 s each on 16 vCPUs (AMD EPYC 9755, Intel Xeon 6975P-C).", "r²SCAN+rVV10 spin–orbit single point in our DFT code (75 atoms): 12 s on one H200.", "r²SCAN+rVV10 spin–orbit single point with a search for a lower electronic state in our DFT code, 4 runs (75 atoms): 15 to 82 s each on one H100."]}